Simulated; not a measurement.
{"step": "CO* → C* + O*", "face": "Ir(100)", "about": "Part of a network of reactions for the thermal atomic layer deposition of Ir on itself. The slab was cut from the crystal at rev-vdW-DF2's lattice (a = 3.859 Å), and is 7.7 Å thick, with its lowest 60% of atoms held. In rev-vdW-DF2 its surface energy is 22% above that of the lowest face that was tried, (111). In rev-vdW-DF2's tests of this slab with Cl, CO and an adatom, a finer k-mesh than the energies' moved an energy of adsorption by up to 0.009 eV (0.5%), a wider cell (where the site was the same) by 0.02 eV (0.9%), and more held layers by 0.06 eV (3.3%), where the percentages are of those energies' mean size. This face is as it was cut. A real clean Ir(100) takes on a denser, nearly hexagonal top layer, which many adsorbates undo, and which wasn't calculated.", "method": "Plane-wave PAW DFT in our DFT code. rev-vdW-DF2 made the structures and vibrations, from starts that learned potentials proposed, and r²SCAN+rVV10, optB88-vdW and RPBE are single points on those structures. optB88-vdW is close kin to rev-vdW-DF2, so their agreement shows little, and RPBE has no dispersion, so it binds large fragments too weakly. A star marks what is adsorbed. Each fragment is alone in its cell on a clean face, where a film that grows is crowded and rough. Energies are electronic, with no zero-point energy unless they say so. The slab is Ir80, with its lowest 48 atoms held, in a cell of 1.19 nm² by 22.5 Å, with a dipole correction. Its k-mesh is 2×2 shifted for structures and 3×3 shifted for energies, which are extrapolated from a Gaussian smearing of 0.2 eV. Each energy had a search for lower electronic states. rev-vdW-DF2's also tested for a magnet, and the other methods have spin only where it found one. Wavenumbers are with the slab held still, so by the reduced mass the stretch of a bond to one of its atoms is too low, by up to about half where that atom is much the lighter. Reactants and products are each at their lowest found, and apart, from runs that aren't among those timed here. Free molecules and solids were relaxed in rev-vdW-DF2 too, in cells and meshes of their own, and each method has one cutoff for them and the slab. Atoms count as bonded within 1.22 times the sum of their covalent radii plus 0.1 Å, and hollows of different stacking aren't told apart.", "search": "The learned potential PET-MAD began 18 scans and 40 guesses with the bonds half made, and refined the lowest, which it also tried at 24 other places. Another learned potential climbed from 32 copies of the lowest tops. DFT tried 1 of the lowest paths, and a lower one may exist. Moves between sites and conformers are taken to be faster than the step. One calculator jumped between all these structures, which is the likely cause of any warning on its trajectory's energy.", "known_errors": ["Against 15 barriers of small molecules on Ru, Rh, Ir and NiAl, derived from measurements (three are those of functionals that match molecular beams, one of them RPBE), the mean absolute error was 0.41 eV (46% of the mean size) in rev-vdW-DF2, 0.50 (55%) in r²SCAN+rVV10, 0.35 (39%) in optB88-vdW and 0.16 (18%) in RPBE. On average rev-vdW-DF2 put the 7 from the gas 0.56 eV (77%) too low, the 5 splittings on the surface 0.29 eV (31%) too low and the 3 recombinations 0.28 eV (22%) too high. In rev-vdW-DF2, 29 differences between them of over 0.2 eV (0.87 on average) were 58% off, and 86% had the right sign. So rev-vdW-DF2 missed our pass mark (0.2 eV and 25%, with differences under 50% off and 85% right in sign). RPBE met it. Trends between faces are barely tested. No measured case had a halogen, a precursor or a large ligand, or was on Mo or a silicide.", "A random 162 steps were searched again on PET-MAD alone, about three times as hard and from another seed. In rev-vdW-DF2 its top was over 0.1 eV lower (about 14% of a typical barrier) in 24, and that much higher in 11. Only 10 of the lower ones were converged saddles that lead to the products, and those were at most 0.5 eV lower.", "As a test of the program alone, VASP made r²SCAN+rVV10 single points on the same structures for 1099 steps of smaller fragments without spin. Its barriers differed from our DFT code's by a mean 0.004 eV (0.6% of their mean size), and by at most 0.03."], "outcome": "The top is a saddle that was converged on DFT's forces, with a negative curvature along its mode. DFT relaxations from its two sides gave the structures before and after it. Those could stop at 0.05 eV/Å, so either may be a shelf and no true minimum.", "top_above_the_reactants_eV": {"rev-vdW-DF2": 2.12, "r²SCAN+rVV10": 2.19, "optB88-vdW": 2.15, "RPBE": 2.48, "range": "0.36 eV, 16% of their mean size (0.07 eV without RPBE)"}, "top_above_the_free_molecule_eV": {"rev-vdW-DF2": -0.12, "r²SCAN+rVV10": -0.29, "optB88-vdW": -0.05, "RPBE": 0.61, "range": "0.90 eV, 336% of their mean size (0.24 eV without RPBE)", "signs": "differ, but only by RPBE's"}, "reaction_energy_eV": {"rev-vdW-DF2": 0.7, "r²SCAN+rVV10": 0.64, "optB88-vdW": 0.81, "RPBE": 1.04, "range": "0.40 eV, 50% of their mean size (0.17 eV without RPBE)", "signs": "agree"}, "rates": {"about": "By transition-state theory, at kT/h over the highest in free energy of the top and the two sides, with no tunnelling, diffusion or count of equivalent paths. Where two fragments meet, a constant is per site, and is to be multiplied by both coverages. The adsorbate's atoms vibrate harmonically on a rigid slab, with imaginary modes and those under 50 cm⁻¹ raised to that, which understates the entropy of what is loosely bound.", "°C": [200, 300, 400], "forward": {"rev-vdW-DF2_zero_point_change_to_the_top_eV": -0.07, "rev-vdW-DF2_prefactor_over_the_top_at_300_°C_per_s": "3.8e+11", "log10_rate_constant_per_s": {"rev-vdW-DF2": [-10.3, -6.5, -3.8], "r²SCAN+rVV10": [-11.0, -7.1, -4.3], "optB88-vdW": [-10.7, -6.8, -4.0], "RPBE": [-14.2, -9.7, -6.5], "range": [3.9, 3.2, 2.7], "range_without_RPBE": [0.7, 0.6, 0.5]}}, "backward": {"rev-vdW-DF2_zero_point_change_to_the_top_eV": -0.01, "rev-vdW-DF2_prefactor_over_the_top_at_300_°C_per_s": "4.6e+12", "log10_rate_constant_per_s": {"rev-vdW-DF2": [-2.4, 0.2, 2.1], "r²SCAN+rVV10": [-3.7, -0.8, 1.2], "optB88-vdW": [-1.6, 0.9, 2.7], "RPBE": [-2.6, 0.1, 2.0], "range": [2.1, 1.7, 1.5], "range_without_RPBE": [2.1, 1.7, 1.5]}}, "from_the_gas": {"about": "Of an ideal gas that is trapped at every collision, and then either leaves or takes this step, on 15 sites a nm².", "collisions_per_site_and_s_at_10_Pa": [15000.0, 14000.0, 13000.0], "log10_chance_per_collision": {"rev-vdW-DF2": [-2.8, -3.0, -3.1], "r²SCAN+rVV10": [-1.0, -1.5, -1.8], "optB88-vdW": [-3.6, -3.6, -3.6], "RPBE": [-10.6, -9.4, -8.5], "range": [9.6, 7.9, 6.7], "range_without_RPBE": [2.6, 2.1, 1.8]}}}, "in_rev-vdW-DF2": {"apart": {"CO*": "C to 1 Ir", "C*": "C to 4 Ir", "O*": "O to 2 Ir"}, "along_the_path": {"before": {"eV_against_the_top_on_the_structures_mesh": -1.99, "parting_C1–O2_Å": 1.18, "bonded": "C to 2 Ir"}, "top": {"eV_against_the_top_on_the_structures_mesh": 0.0, "parting_C1–O2_Å": 2.0, "bonded": "C to 2 Ir; O to 2 Ir"}, "after": {"eV_against_the_top_on_the_structures_mesh": -0.49, "parting_C1–O2_Å": 3.06, "bonded": "C to 2 Ir; O to 2 Ir"}}, "at_the_top": {"bonds_to_the_slab_Å": {"C1–Ir(s)": [1.88, 1.88], "O2–Ir(s)": [1.99, 1.99]}, "bader_charge_e": -0.93, "bader_charges_e": {"C1": -0.22, "O2": -0.72}, "work_function_eV": {"clean": 5.81, "with_it": 5.94}, "d_band_centre_of_the_bonded_atoms_when_clean_eV": -2.02, "largest_move_of_a_slab_atom_Å": 0.17, "wavenumbers_cm-1": "432i 241 406 476 589 604", "structure_Å": "C1 0.00 0.00 1.23; O2 0.00 1.99 1.43; Ir(s) -1.45 -0.47 0.14; Ir(s) 1.45 -0.47 0.14; Ir(s) -1.44 2.31 0.10; Ir(s) 1.44 2.31 0.10"}}, "notes": ["No barrier was sought between the gas and its adsorbed state."], "run_times": ["a search for a fragment's poses with the learned potential PET-MAD (82 atoms): 206 s on 16 vCPUs (AMD EPYC).", "a search for a step's saddles with the learned potential PET-MAD (82 atoms): 491 s on 16 vCPUs (AMD EPYC).", "rev-vdW-DF2 search for a saddle and its ends in our DFT code, with the learned potential PET-MAD choosing the steps (82 atoms): 597 s on 16 vCPUs (Intel Xeon).", "rev-vdW-DF2 relaxation of a slab in our DFT code (80 atoms): 58 s on 16 vCPUs (Intel Xeon).", "rev-vdW-DF2 single point on a slab in our DFT code, with a search for lower electronic states, 3 runs (80 to 82 atoms): 42 to 710 s each on 16 vCPUs (AMD EPYC, Intel Xeon).", "r²SCAN+rVV10 single point on a slab in our DFT code, with a search for lower electronic states, 2 runs (80 to 82 atoms): 184 to 209 s each on 16 vCPUs (AMD EPYC).", "optB88-vdW single point on a slab in our DFT code, with a search for lower electronic states, 2 runs (80 to 82 atoms): 68 to 99 s each on 16 vCPUs (AMD EPYC, Intel Xeon).", "RPBE single point on a slab in our DFT code, with a search for lower electronic states, 2 runs (80 to 82 atoms): 62 to 84 s each on 16 vCPUs (Intel Xeon).", "searches for saddles and their ends with a learned potential, and not DFT (82 atoms): 14 s on one shared H100.", "rev-vdW-DF2 force constants of an adsorbate by finite differences in our DFT code (82 atoms): 305 s on 16 vCPUs (AMD EPYC)."]}